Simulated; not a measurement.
{"material": "amorphous SiO₂/largely crystalline HfO₂ with an oxide layer of 50% Ce and 50% Ge", "family": "dipole layers between amorphous silica and largely crystalline hafnia", "design": {"dopant": "Ge", "codopant": "Ce", "share": 50}, "added_cations_1e14_per_cm2": {"Ce": 3.63, "Ge": 3.63}, "method": "Learned potentials made this structure. NEP89 quenched the two films, and PET-MAD relaxed them, and then, with every mass set to 25 u, melted the middle of the stack at 5000 K, held it at 3200 K for 4.5 ps, cooled it to 1400 K in 9 ps and then to 100 K, and relaxed it. r²SCAN at 500 eV (PAW, Γ point, dipole correction) then relaxed it for up to 12 steps, towards 0.12 eV/Å. Atoms tagged 0 stayed where the potentials put them, and those tagged 2 moved as one body. The undoped stacks' and crystalline oxides' values were calculated beforehand in the DFT code, with the same PAW files. A threshold shift is the vacuum step of a blank, which is the same stack with a layer of HfO₂, less this stack's.", "check_against_measurements": "This method missed its check: for six elements, differences between mean shifts were 0.32 V off, where 0.25 was allowed and predicting no change gives 0.44. That supports a large change's direction, and not its size. The other quantities are unchecked. No measured shift was compared for Ce. No measured shift was compared for Ge.", "limits": "There is no silicon channel, gate metal or fixed charge, and the layer was put at the interface by hand. The potentials have no explicit long-range electrostatics. PET-MAD's energies favour large dipoles more than r²SCAN's do, so it probably exaggerates differences between layers. The slab's free faces can set its gap. The melt's height is fixed by an assumed volume for each oxide, which the added thickness mostly repeats.", "note": "This is one small glass. Its step scatters from glass to glass by 0.6 to 1.2 V, depending on the layer, so only the mean of many is a prediction. A state's shares are as the DFT code divides it among the atoms, and another division would give other shares.", "zero_of_the_shifts": "The blank only adds HfO₂ to HfO₂, which should shift nothing, yet its vacuum step lies 0.26 ± 0.05 V from that of the stack with no layer, for an unknown cause. So the zero of these shifts is unsure by about that much, and those from the blank were mostly more negative than the measured ones.", "threshold_shift_of_all_cells_V": {"mean": -0.392, "standard_error": 0.061, "cells": 122, "mean_from_the_stack_with_no_layer": -0.126}, "left_out_of_the_mean_because": "the gap was under 0.2 eV", "r2SCAN": {"vacuum_step_hafnia_less_silica_eV": -1.053, "slab_gap_eV": 0.016, "highest_filled_state_shares": {"Si": 0.0, "O": 0.94, "Hf": 0.03, "Ce": 0.02, "Ge": 0.0}, "lowest_empty_state_shares": {"Si": 0.0, "O": 0.9, "Hf": 0.03, "Ce": 0.06, "Ge": 0.0}, "threshold_shift_V": -0.491, "largest_force_left_eV_per_angstrom": 0.115, "dopants": {"Ce": {"effective_coordination_number": 4.7, "oxygen_bond_angstrom": 2.184, "share_of_its_oxygens_on_Si": 0.11, "share_of_its_oxygens_on_Hf": 0.84}, "Ge": {"effective_coordination_number": 3.73, "oxygen_bond_angstrom": 1.791, "share_of_its_oxygens_on_Si": 0.6, "share_of_its_oxygens_on_Hf": 0.27}}, "Si_O_Si_bridges": 42, "oxygens_on_one_Si": 13, "O_O_bonds": 0}, "structure_from_the_learned_potentials": {"cell_angstrom": [10.5, 10.5, 29.0], "elements": "Si O Si Si Si O O O O Si O O Si O O O O O Si O O Si O O Si Si O Si O Si O O O O Si O O Si O Si O O O Si Si O Si Si Si O Si O O O Si O O O O O O O O Si O O O O O Si O O Hf O Hf O O O O O O Hf O O O Hf Hf O Hf O O Hf Hf Hf O O Hf O Hf O O Hf Hf Hf O Hf O O O Hf O O Hf Hf Hf O O O O O O Hf O O Hf O O O O O O O O O O Hf O O Hf Hf O O O O Ce O O Ge O Ce O O O O Ce O O Ce O Ge O Ge O O O Ge O O", "tags": "000010011100010000011100110110011101101110000110110000111001101111001000221212122212212122222111211121122122221122122121122111222221111112111111111111111111111111111111", "positions_angstrom": [[8.664, 9.329, 6.138], [10.185, 8.838, 6.077], [7.684, 6.596, 5.991], [7.259, 2.282, 8.417], [7.772, 8.441, 11.649], [2.057, 10.131, 6.059], [5.978, 1.662, 7.623], [2.614, 5.369, 11.209], [3.602, 9.376, 12.131], [2.819, 2.407, 8.958], [9.453, 3.037, 5.144], [3.985, 9.291, 7.534], [4.941, 5.082, 6.164], [9.857, 10.013, 9.366], [10.035, 4.465, 7.393], [1.264, 8.725, 8.123], [8.048, 9.364, 7.658], [1.68, 3.224, 8.19], [7.469, 8.053, 8.458], [5.038, 1.065, 11.815], [3.705, 7.373, 9.692], [0.453, 1.914, 17.155], [6.226, 5.941, 5.648], [8.746, 0.332, 5.528], [5.281, 4.362, 9.073], [3.93, 6.293, 10.91], [8.416, 2.32, 7.302], [9.018, 0.48, 10.388], [4.22, 3.154, 9.183], [5.539, 1.998, 6.078], [4.389, 0.881, 5.807], [0.982, 6.598, 12.928], [0.77, 8.025, 10.658], [7.913, 1.423, 9.632], [3.386, 0.126, 6.848], [2.285, 2.299, 10.494], [0.328, 4.964, 9.761], [2.026, 5.938, 6.012], [8.331, 10.09, 11.498], [4.966, 9.984, 11.471], [6.769, 3.723, 8.988], [6.88, 1.986, 5.155], [7.811, 8.13, 5.39], [4.512, 8.522, 8.836], [0.859, 4.606, 8.307], [10.224, 1.458, 11.016], [1.328, 1.161, 11.155], [1.22, 8.806, 6.501], [1.572, 5.146, 12.478], [5.098, 5.24, 10.413], [9.922, 4.499, 5.764], [8.8, 5.603, 5.369], [1.813, 5.718, 7.613], [5.887, 7.891, 8.317], [0.359, 7.955, 12.243], [0.313, 4.181, 12.204], [6.205, 9.103, 12.003], [4.932, 5.23, 7.768], [3.539, 5.602, 5.546], [1.705, 10.352, 10.272], [1.944, 1.098, 12.66], [0.9, 5.006, 5.248], [4.832, 9.738, 9.868], [0.759, 9.229, 9.572], [7.846, 8.016, 10.018], [9.279, 8.002, 12.32], [4.967, 3.49, 5.854], [1.839, 7.519, 5.759], [5.703, 8.314, 14.698], [8.409, 1.913, 5.731], [7.998, 6.759, 7.606], [3.024, 1.074, 8.092], [6.226, 5.279, 22.33], [7.337, 3.529, 22.039], [7.366, 9.074, 18.727], [10.058, 0.027, 21.842], [3.39, 10.24, 14.748], [7.668, 1.78, 23.853], [6.377, 1.944, 15.97], [4.859, 1.777, 23.805], [10.058, 3.522, 21.838], [3.561, 0.026, 23.428], [5.726, 5.876, 14.722], [2.089, 0.026, 22.036], [7.339, 0.031, 22.04], [2.004, 9.045, 18.127], [0.974, 1.776, 22.319], [5.986, 5.264, 20.225], [0.976, 8.776, 22.321], [2.417, 8.778, 23.851], [2.416, 1.779, 23.845], [8.813, 3.527, 23.426], [0.975, 5.275, 22.32], [10.02, 3.694, 19.789], [0.226, 1.776, 20.284], [1.45, 2.24, 15.89], [6.226, 8.781, 22.328], [8.288, 3.347, 18.818], [5.616, 3.853, 15.684], [8.791, 5.431, 19.971], [4.81, 0.029, 21.846], [4.418, 7.049, 19.593], [6.775, 7.051, 16.154], [8.813, 0.029, 23.428], [7.67, 5.278, 23.856], [7.511, 1.876, 17.691], [10.111, 1.778, 23.798], [4.86, 5.278, 23.804], [2.088, 7.026, 22.038], [6.223, 1.78, 22.329], [2.497, 4.333, 13.555], [6.027, 0.349, 18.173], [3.562, 7.026, 23.43], [3.559, 3.526, 23.429], [4.58, 0.193, 19.609], [10.056, 7.026, 21.838], [4.859, 8.776, 23.801], [5.589, 6.749, 17.998], [2.416, 5.276, 23.85], [7.169, 6.998, 12.408], [8.06, 7.131, 18.234], [8.815, 7.027, 23.429], [7.669, 8.783, 23.855], [3.495, 1.846, 19.491], [4.745, 3.355, 19.741], [0.699, 3.224, 18.165], [4.808, 7.027, 21.845], [10.111, 5.275, 23.795], [4.808, 3.527, 21.846], [2.088, 3.528, 22.033], [10.111, 8.772, 23.797], [2.76, 7.124, 18.307], [3.574, 5.071, 19.572], [5.966, 8.762, 20.106], [10.397, 8.602, 17.988], [9.897, 7.124, 19.552], [0.819, 5.264, 20.174], [7.338, 7.03, 22.045], [10.147, 10.393, 19.674], [7.235, 5.207, 18.654], [5.876, 3.449, 18.083], [0.922, 8.808, 20.159], [0.091, 6.078, 17.866], [3.66, 10.176, 17.542], [2.036, 5.105, 18.009], [3.834, 2.569, 14.685], [9.368, 1.859, 16.796], [2.422, 3.641, 15.308], [4.333, 6.819, 12.369], [5.102, 10.311, 16.024], [0.882, 0.522, 17.985], [8.426, 0.351, 18.754], [6.826, 9.012, 16.756], [8.814, 8.772, 20.127], [0.072, 7.282, 15.981], [3.735, 4.242, 16.469], [7.127, 4.994, 16.569], [4.313, 2.887, 12.634], [8.639, 7.191, 15.4], [2.499, 10.018, 13.315], [5.98, 1.772, 20.299], [9.567, 4.357, 10.922], [3.495, 8.956, 19.733], [1.379, 5.041, 15.851], [0.994, 9.116, 13.21], [5.738, 7.11, 13.391], [5.882, 3.565, 13.58], [1.736, 8.362, 16.191]]}, "structure_after_r2SCAN": {"cell_angstrom": [10.5, 10.5, 29.0], "elements": "Si O Si Si Si O O O O Si O O Si O O O O O Si O O Si O O Si Si O Si O Si O O O O Si O O Si O Si O O O Si Si O Si Si Si O Si O O O Si O O O O O O O O Si O O O O O Si O O Hf O Hf O O O O O O Hf O O O Hf Hf O Hf O O Hf Hf Hf O O Hf O Hf O O Hf Hf Hf O Hf O O O Hf O O Hf Hf Hf O O O O O O Hf O O Hf O O O O O O O O O O Hf O O Hf Hf O O O O Ce O O Ge O Ce O O O O Ce O O Ce O Ge O Ge O O O Ge O O", "tags": "000010011100010000011100110110011101101110000110110000111001101111001000221212122212212122222111211121122122221122122121122111222221111112111111111111111111111111111111", "positions_angstrom": [[8.664, 9.329, 6.138], [10.185, 8.838, 6.077], [7.684, 6.596, 5.991], [7.259, 2.282, 8.417], [7.808, 8.446, 11.614], [2.057, 10.131, 6.059], [5.978, 1.662, 7.623], [2.572, 5.399, 11.074], [3.598, 9.396, 12.119], [2.82, 2.407, 8.954], [9.453, 3.037, 5.144], [3.985, 9.291, 7.534], [4.941, 5.082, 6.164], [9.845, 10.008, 9.376], [10.035, 4.465, 7.393], [1.264, 8.725, 8.123], [8.048, 9.364, 7.658], [1.68, 3.224, 8.19], [7.469, 8.053, 8.458], [5.102, 1.051, 11.824], [3.687, 7.374, 9.643], [0.595, 2.087, 16.884], [6.226, 5.941, 5.648], [8.746, 0.332, 5.528], [5.284, 4.357, 9.056], [3.903, 6.295, 10.84], [8.416, 2.32, 7.302], [9.007, 0.488, 10.38], [4.231, 3.143, 9.194], [5.539, 1.998, 6.078], [4.389, 0.881, 5.807], [1.001, 6.579, 12.872], [0.799, 8.025, 10.633], [7.886, 1.41, 9.632], [3.386, 0.126, 6.848], [2.294, 2.302, 10.493], [0.297, 4.926, 9.76], [2.026, 5.938, 6.012], [8.317, 10.101, 11.499], [4.96, 9.987, 11.449], [6.772, 3.722, 8.998], [6.88, 1.986, 5.155], [7.811, 8.13, 5.39], [4.512, 8.522, 8.836], [0.859, 4.606, 8.307], [10.208, 1.489, 10.98], [1.312, 1.182, 11.143], [1.22, 8.806, 6.501], [1.584, 5.139, 12.367], [5.09, 5.231, 10.406], [9.922, 4.499, 5.764], [8.8, 5.603, 5.369], [1.813, 5.718, 7.613], [5.887, 7.891, 8.317], [0.387, 7.949, 12.205], [0.323, 4.163, 12.188], [6.191, 9.065, 11.954], [4.932, 5.23, 7.768], [3.539, 5.602, 5.546], [1.686, 10.367, 10.27], [1.866, 1.094, 12.66], [0.9, 5.006, 5.248], [4.821, 9.748, 9.856], [0.758, 9.239, 9.56], [7.878, 8.015, 10.002], [9.31, 8.018, 12.284], [4.967, 3.49, 5.854], [1.839, 7.519, 5.759], [5.727, 8.445, 14.546], [8.409, 1.913, 5.731], [7.998, 6.759, 7.606], [3.024, 1.074, 8.092], [6.408, 5.483, 22.05], [7.52, 3.734, 21.76], [7.542, 9.26, 18.451], [10.241, 0.231, 21.562], [3.448, 10.359, 14.68], [7.851, 1.984, 23.574], [6.55, 2.071, 15.74], [5.042, 1.981, 23.526], [10.24, 3.726, 21.558], [3.744, 0.231, 23.149], [5.731, 6.005, 14.605], [2.272, 0.23, 21.757], [7.522, 0.236, 21.76], [2.175, 9.207, 17.868], [1.156, 1.98, 22.039], [6.159, 5.468, 19.939], [1.158, 8.981, 22.042], [2.6, 8.982, 23.572], [2.599, 1.983, 23.565], [8.996, 3.731, 23.147], [1.158, 5.48, 22.04], [10.182, 3.895, 19.522], [0.393, 1.975, 19.988], [1.571, 2.387, 15.611], [6.409, 8.985, 22.048], [8.467, 3.541, 18.546], [5.766, 4.018, 15.499], [8.952, 5.619, 19.723], [4.992, 0.234, 21.566], [4.606, 7.226, 19.356], [6.905, 7.221, 15.927], [8.995, 0.233, 23.149], [7.853, 5.482, 23.576], [7.673, 2.054, 17.459], [10.294, 1.982, 23.518], [5.042, 5.482, 23.524], [2.27, 7.231, 21.758], [6.406, 1.984, 22.049], [2.609, 4.352, 13.366], [6.2, 0.518, 17.908], [3.745, 7.23, 23.15], [3.742, 3.731, 23.149], [4.75, 0.398, 19.355], [10.239, 7.23, 21.558], [5.042, 8.98, 23.522], [5.754, 6.964, 17.734], [2.599, 5.481, 23.57], [7.194, 7.008, 12.36], [8.218, 7.315, 17.976], [8.998, 7.231, 23.15], [7.852, 8.987, 23.575], [3.671, 2.058, 19.228], [4.929, 3.546, 19.478], [0.842, 3.402, 17.889], [4.991, 7.231, 21.565], [10.294, 5.479, 23.515], [4.991, 3.731, 21.566], [2.271, 3.733, 21.753], [10.294, 8.976, 23.518], [2.95, 7.324, 18.099], [3.763, 5.262, 19.324], [6.12, 8.95, 19.817], [10.54, 8.785, 17.738], [10.05, 7.293, 19.302], [0.99, 5.462, 19.889], [7.52, 7.234, 21.765], [10.314, 10.598, 19.402], [7.426, 5.386, 18.386], [6.044, 3.648, 17.788], [1.128, 9.01, 19.855], [0.21, 6.254, 17.606], [3.848, 10.317, 17.391], [2.217, 5.301, 17.774], [4.05, 2.718, 14.546], [9.512, 2.033, 16.53], [2.578, 3.77, 15.11], [4.3, 6.828, 12.299], [5.308, 10.511, 15.767], [1.033, 0.701, 17.703], [8.607, 0.533, 18.484], [7.042, 9.216, 16.473], [8.99, 8.966, 19.865], [0.206, 7.368, 15.697], [3.854, 4.395, 16.291], [7.332, 5.18, 16.316], [4.534, 3.0, 12.479], [8.755, 7.381, 15.147], [2.494, 10.056, 13.291], [6.18, 1.973, 19.993], [9.562, 4.236, 10.908], [3.628, 9.156, 19.548], [1.512, 5.186, 15.613], [1.026, 9.075, 13.217], [5.716, 7.22, 13.26], [6.098, 3.7, 13.422], [1.909, 8.475, 15.964]]}, "run_times": ["melt and quench of 2 cells with the learned potential PET-MAD, 64 runs (168 atoms): 2,917 to 5,629 s each on 4 vCPUs (AMD EPYC, Intel Xeon).", "r²SCAN relaxation, 128 runs (168 atoms): 474 to 12,619 s each on 16 vCPUs (AMD EPYC, Intel Xeon).", "HSE06 single point, 4 runs (168 atoms): 518 to 1,249 s each on 16 vCPUs (AMD EPYC, Intel Xeon)."]}